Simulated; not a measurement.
{"formula": "Sc2Ni2Ge3", "space_group": "Cmcm", "property": "relaxed structure and formation energy", "method": {"name": "r²SCAN", "program": "dft", "known_error": "On alloys and other crystals with few anions or none in our tests, it missed measured formation enthalpies by 0.05 eV per atom and volumes by 1.5% on average. Its competing phases and elements may have used any of our builds. Put on one zero, their energies agreed within 0.13 meV per atom in nine of ten, but about one magnetic run in fifty ended in another state."}, "notes": ["A learned potential took the relaxation's first steps, and DFT finished it. No distortion of lower symmetry was looked for, except any that an order of spins or orbitals brings, so the crystal may be unstable against one.", "The hull is built from a list of measured and predicted phases of these elements, in the same method. Most of those were relaxed by a learned potential and then loosely by DFT, which in a few left the potential's cell as it was.", "In our tests the cohesive energies of 22 transition metals missed by 0.4 eV per atom on average, and a compound carries its elements' errors in proportion.", "The states at the Fermi level are averaged over about 0.1 eV.", "A label such as Sc1 counts that element's sites, in the structure's order.", "The formation energy is relative to hcp Sc (ferromagnetic in r²SCAN, unlike the real metal; the moments lower that metal by about 40 meV per Sc atom), ferromagnetic fcc Ni and diamond Ge.", "Our list of phases has no other structure of this formula, so none was compared."], "structure": {"cell": {"a": 3.936, "b": 17.034, "c": 6.56}, "sites": [["Sc", "4c", 0, 0.0503, 0.25], ["Sc", "4c", 0, 0.8417, 0.25], ["Ni", "8f", 0, 0.3009, 0.5532], ["Ge", "4c", 0, 0.2224, 0.25], ["Ge", "8f", 0, 0.4317, 0.0582]], "relaxed_in": "r²SCAN", "before_relaxation": {"source": "a calculated one from the Alexandria database", "space_group": "Cmcm", "cell": {"a": 3.964, "b": 17.209, "c": 6.604}, "sites": [["Sc", "4c", 0, 0.0493, 0.25], ["Sc", "4c", 0, 0.8418, 0.25], ["Ni", "8f", 0, 0.3011, 0.5525], ["Ge", "4c", 0, 0.2217, 0.25], ["Ge", "8f", 0, 0.4317, 0.0576]]}}, "values": {"formation_energy_eV_per_atom": -0.713, "energy_above_hull_meV_per_atom": 16, "cohesive_energy_eV_per_atom": 4.86, "band_gap_eV": 0.0, "states_at_fermi_level_per_eV_per_atom": 0.45, "unenhanced_sommerfeld_coefficient_mJ_per_K2_per_mol_of_atoms": 1.05, "density_g_per_cm3": 6.42, "volume_Å3_per_atom": 15.71, "magnetic_order": "none", "dimensions_of_bonding": 3, "is_polar": false, "nearest_neighbours_Å": {"Ni–Ge": 2.34, "Sc–Ni": 2.75, "Sc–Ge": 2.79}, "neighbours": {"Sc1": "9 Ge (4 at 2.84, 1 at 2.93 and 4 at 3.09 Å), 4 Ni at 3.46 Å and 1 Sc at 3.55 Å", "Sc2": "6 Ni (2 at 2.75 and 4 at 2.88 Å), 6 Ge (4 at 2.79 and 2 at 2.83 Å) and 1 Sc at 3.55 Å [2 more Ge at 3.46 Å]", "Ni": "4 Ge (1 at 2.34, 2 at 2.39 and 1 at 2.40 Å), 3 Ni (1 at 2.58 and 2 at 2.72 Å) and 3 Sc (1 at 2.75 and 2 at 2.88 Å)", "Ge1": "6 Ni (4 at 2.39 and 2 at 2.40 Å) and 3 Sc (2 at 2.83 and 1 at 2.93 Å)", "Ge2": "1 Ni at 2.34 Å, 2 Ge at 2.45 and 2.52 Å and 6 Sc (2 at 2.79, 2 at 2.84 and 2 at 3.09 Å)"}, "lowest_mixture_of_other_formulas": [{"formula": "Sc3Ni4Ge4", "space_group": "Immm", "share_of_atoms": 0.524, "formation_energy_eV_per_atom": -0.764, "structure_is_from": "the Materials Project"}, {"formula": "Sc3Ni2Ge4", "space_group": "C2/m", "share_of_atoms": 0.429, "formation_energy_eV_per_atom": -0.767, "structure_is_from": "Alexandria"}, {"formula": "Ge", "share_of_atoms": 0.048}], "energy_above_that_mixture_meV_per_atom": 16}, "notes_on_the_results": {"notes": ["The relaxed crystal is itself among the listed phases, one from Alexandria.", "No lower state came from starting with parallel or opposed spins."]}, "run_times": {"relaxation_and_ground_state": ["The learned potential PET-OMat, first guess at the structure, which DFT may not use (14 atoms): 11 s on 4 vCPUs (AMD EPYC).", "r²SCAN single point, 2 runs (spin-polarised): 3 s (14 atoms, 48 k-points) and 4 s (28 atoms, 96 k-points, light settings) on one H100 GPU.", "r²SCAN single point, 11 runs: from 15 s (14 atoms, 162 k-points, light settings) to 93 s (14 atoms, 162 k-points, spin-polarised, light settings) on 4 vCPUs, summing to 8.1 min.", "r²SCAN relaxation (14 atoms, 200 k-points, 5 steps): 27 s on 4 vCPUs (Intel Xeon 6975P-C).", "r²SCAN single point with band energies (14 atoms, 200 k-points, bands at 186 k-points): 39 s on 4 vCPUs (AMD EPYC 9R45).", "Together these used 37 vCPU-minutes and 7 s of an H100."]}}